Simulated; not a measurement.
{"formula": "C16H18FN", "space_group": "C2", "property": "orbital make-up of the electronic states", "method": {"name": "r²SCAN+rVV10, with Löwdin's projections of the states", "program": "our DFT code", "known_error": "In our tests on 61 crystals, our DFT code and VASP agreed within 0.05 eV on a centre and 1 point on a share nine times in ten, but another choice of orbitals often changes a share by 10 to 60% of itself, and typically moves a centre by 0.1 eV, or by 0.3 for an early metal's d and 0.7 for a metal's p."}, "notes": ["Our DFT code projects the states on free atoms' orbitals, made orthogonal by Löwdin's method, and our own script averages over energy, so counts and shares are approximate.", "A shell's centre is the mean energy of the middle 80% of its filled states, over all its element's atoms, and its marks are the means around their 10% and 90% points. Its count includes its share of the bonds, so a formally empty shell has one too.", "What a shell has below the lowest energy that is counted, as in the 2s bands of N, O and F, is left out, so its count can be short.", "Energies are from the valence-band top, and states are counted down to −12 eV. A shell may have gaps between its marks, so its centre is a mean and needn't be a level. Weight in a distant band can pull a mark far out, and the centre too.", "The shares of the highest filled and the lowest empty state are means over any states that are degenerate with them. Those within 0.3 eV can differ, since a flatter band nearby can outweigh that state.", "The rest of the states lies in shells that aren't named, such as most elements' outer s, or in no orbital, as between the atoms.", "The remaining notes are on the crystal's structure and ground state.", "In a crystal of molecules, the gap in r²SCAN+rVV10 was typically 35 to 45% narrower than by G₀W₀ in our tests."], "structure": {"cell": {"a": 10.491, "b": 6.708, "c": 18.106, "beta": 99.84}, "sites": [["C", "4c", 0.0741, 0.0058, 0.3073], ["C", "4c", 0.1025, 0.6944, 0.9158], ["C", "4c", 0.132, 0.8482, 0.8703], ["C", "4c", 0.1264, 0.7866, 0.4449], ["C", "4c", 0.1519, 0.2731, 0.5837], ["C", "4c", 0.1459, 0.8035, 0.3055], ["C", "4c", 0.1479, 0.2433, 0.1081], ["C", "4c", 0.1844, 0.5, 0.7364], ["C", "4c", 0.1748, 0.0903, 0.0623], ["C", "4c", 0.1987, 0.5652, 0.9498], ["C", "4c", 0.1913, 0.0727, 0.3659], ["C", "4c", 0.2023, 0.6444, 0.676], ["C", "4c", 0.2118, 0.8485, 0.3887], ["C", "4c", 0.2352, 0.187, 0.8006], ["C", "4c", 0.2438, 0.8319, 0.2545], ["C", "4c", 0.2413, 0.3775, 0.143], ["H", "4c", -0.0152, 0.9936, 0.3299], ["H", "4c", 0.0029, 0.6714, 0.9228], ["H", "4c", 0.0296, 0.8505, 0.4326], ["H", "4c", 0.0558, 0.9439, 0.8422], ["H", "4c", 0.0562, 0.0913, 0.2552], ["H", "4c", 0.0841, 0.3105, 0.621], ["H", "4c", 0.0912, 0.6654, 0.2939], ["H", "4c", 0.098, -0.0083, 0.0371], ["H", "4c", 0.1145, 0.335, 0.5284], ["H", "4c", 0.1102, 0.663, 0.6376], ["H", "4c", 0.1122, 0.5293, 0.7715], ["H", "4c", 0.1169, 0.6241, 0.4465], ["H", "4c", 0.1523, 0.1107, 0.5778], ["H", "4c", 0.1698, 0.8357, 0.5012], ["H", "4c", 0.1748, 0.1777, 0.4095], ["H", "4c", 0.1759, 0.4426, 0.9842], ["H", "4c", 0.165, 0.2289, 0.8363], ["H", "4c", 0.2268, 0.792, 0.7007], ["N", "4c", 0.2055, 0.5181, 0.192], ["F", "4c", 0.0248, 0.267, 0.1192]], "relaxed_in": "r²SCAN+rVV10", "starting_structure": "a measured one from the Crystallography Open Database"}, "values": {"filled_shells": {"C 2p": {"electrons_per_atom": 2.9, "centre_eV": -4.91, "lower_mark_eV": -9.3, "upper_mark_eV": -1.5}, "H 1s": {"electrons_per_atom": 0.7, "centre_eV": -5.56, "lower_mark_eV": -9.9, "upper_mark_eV": -2.5}, "N 2p": {"electrons_per_atom": 3.6, "centre_eV": -3.74, "lower_mark_eV": -9.2, "upper_mark_eV": -0.6}, "F 2p": {"electrons_per_atom": 5.3, "centre_eV": -6.29, "lower_mark_eV": -9.6, "upper_mark_eV": -3.5}}, "shares_within_0.3_eV_of_the_valence_band_top_percent": {"C 2p": 73, "N 2p": 18, "H 1s": 4, "F 2p": 3, "the rest": 2}, "shares_within_0.3_eV_of_the_conduction_band_bottom_percent": {"C 2p": 77, "N 2p": 15, "H 1s": 3, "the rest": 4}, "shares_of_the_highest_filled_state_percent": {"C 2p": 76, "N 2p": 16, "H 1s": 3, "F 2p": 3, "the rest": 2}, "shares_of_the_lowest_empty_state_percent": {"C 2p": 76, "N 2p": 17, "H 1s": 3, "the rest": 4}}, "ground_state": {"method": "r²SCAN+rVV10", "program": "our DFT code", "energy_above_hull_meV_per_atom": 211, "magnetic_order": "none"}, "notes_on_the_results": {"notes": ["The remaining notes are on the crystal's structure and ground state.", "Its volume ends 6% smaller than in the measured structure from which it began. The calculation leaves out thermal and zero-point expansion."]}, "run_times": {"this_property": ["Our DFT code, r²SCAN+rVV10 single point with density of states (72 atoms, 75 k-points, 400-point k-mesh for the density of states): 9.4 min on 16 vCPUs (Intel Xeon)."]}}